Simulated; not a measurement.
{"formula": "Mn2Ni3Ir3", "space_group": "Pmmm", "property": "a calculation that gave no result", "of": {"calculation": "magnetocrystalline anisotropy", "settings": {"functional": "r2SCAN", "self-consistent": false}}, "method": {"name": "magnetocrystalline anisotropy, for the crystal as relaxed in r²SCAN", "program": "dft"}, "notes": ["The remaining notes are on the crystal's structure and ground state.", "r²SCAN can give a metal moments that are too large, or that the real one lacks, and can choose the wrong order."], "caution": "The crystal's structure or ground state is in some doubt; see the notes after the results.", "structure": {"cell": {"a": 3.734, "b": 3.74, "c": 7.195}, "sites": [["Mn", "2q", 0, 0, 0.2459], ["Ni", "1b", 0.5, 0, 0], ["Ni", "2t", 0.5, 0.5, 0.2455], ["Ir", "1d", 0.5, 0, 0.5], ["Ir", "1e", 0, 0.5, 0], ["Ir", "1g", 0, 0.5, 0.5]], "relaxed_in": "r²SCAN", "starting_structure": "a calculated one from the Alexandria database"}, "ground_state": {"method": "r²SCAN", "program": "dft", "energy_above_hull_meV_per_atom": 65, "magnetic_order": "ferromagnetic", "kind_of_order_is_decided_in_this_method": false}, "notes_on_the_results": {"notes": ["The anisotropy is not settled, since the finest k-mesh gives K = 2.26 MJ/m³, but only to within about 0.96. Spin–orbit coupling is added to the collinear state by second variation. In r²SCAN the spin moments within atomic spheres are Mn 3.33, Ni1 0.53, Ni2 0.42, Ir1 −0.16, Ir2 0.18, Ir3 −0.11 μB. The net spin moment gives μ₀M = 0.90 T. The magnetic atoms are taken to be those of Mn and Ni1. The finest k-mesh has 11,664 points, with 66 empty bands and a smearing of 0.1 eV.", "The remaining notes are on the crystal's structure and ground state.", "The magnetic order is undecided, since the lowest states are too close to rank with confidence."]}, "run_times": {"this_calculation": ["r²SCAN single point with force-theorem magnetic anisotropy, 3 runs (8 atoms, 432 k-points, spin-polarised): from 45 s to 6.7 min (11,664-point k-mesh for the non-self-consistent bands) on 16 vCPUs, summing to 8.6 min.", "pymatgen, Ewald sums of magnetic dipoles: 1 s on 4 vCPUs (AMD EPYC).", "Together these used 2.3 vCPU-hours."]}}